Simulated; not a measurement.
{"formula": "Ag5Te4", "space_group": "P-1", "property": "relaxed structure and formation energy", "method": {"name": "r²SCAN", "program": "dft", "known_error": "On compounds other than oxides and halides in our tests, it missed measured formation enthalpies by 0.06 eV per atom and volumes by 1.6% on average. Its competing phases and elements may have used any of our builds. Put on one zero, their energies agreed within 0.13 meV per atom in nine of ten, but about one magnetic run in fifty ended in another state."}, "notes": ["DFT took every step of the relaxation. No distortion of lower symmetry was looked for, except any that an order of spins or orbitals brings, so the crystal may be unstable against one.", "The values with spin–orbit coupling rest on a further run, with no atom moved. All the others leave it out.", "The hull is built from a list of measured and predicted phases of these elements, in the same method. Most of those were relaxed by a learned potential and then loosely by DFT, which in a few left the potential's cell as it was.", "In our tests the cohesive energies of 22 transition metals missed by 0.4 eV per atom on average, and a compound carries its elements' errors in proportion.", "The states at the Fermi level are averaged over about 0.1 eV.", "A label such as Ag1 counts that element's sites, in the structure's order.", "The formation energy is relative to fcc Ag and trigonal Te."], "caution": "Some of these results are doubtful; see the notes after them.", "structure": {"cell": {"a": 5.65, "b": 6.207, "c": 6.845, "alpha": 88.4, "beta": 72.11, "gamma": 75.95}, "sites": [["Ag", "1a", 0, 0, 0], ["Ag", "2i", 0.2488, 0.5706, 0.164], ["Ag", "2i", 0.4939, 0.1721, 0.3418], ["Te", "2i", 0.039, 0.7847, 0.5861], ["Te", "2i", 0.2995, 0.2879, 0.8098]], "relaxed_in": "r²SCAN", "before_relaxation": {"source": "a calculated one from the Alexandria database", "space_group": "P-1", "cell": {"a": 5.721, "b": 6.216, "c": 6.833, "alpha": 88.35, "beta": 70.64, "gamma": 77.11}, "sites": [["Ag", "1a", 0, 0, 0], ["Ag", "2i", 0.2483, 0.5727, 0.1639], ["Ag", "2i", 0.4994, 0.1721, 0.3358], ["Te", "2i", 0.0328, 0.7839, 0.5913], ["Te", "2i", 0.2988, 0.2969, 0.798]]}}, "values": {"formation_energy_eV_per_atom": 0.019, "energy_above_hull_meV_per_atom": 104, "cohesive_energy_eV_per_atom": 2.58, "band_gap_eV": 0.0, "states_at_fermi_level_per_eV_per_atom": 0.3, "unenhanced_sommerfeld_coefficient_mJ_per_K2_per_mol_of_atoms": 0.71, "density_g_per_cm3": 7.88, "volume_Å3_per_atom": 24.59, "magnetic_order": "none", "formation_energy_with_spin_orbit_eV_per_atom": 0.024, "band_gap_with_spin_orbit_eV": 0.0, "states_at_fermi_level_with_spin_orbit_per_eV_per_atom": 0.31, "dimensions_of_bonding": 3, "is_polar": false, "nearest_neighbours_Å": {"Ag–Te": 2.78}, "neighbours": {"Ag1": "4 Te (2 at 2.78 and 2 at 3.09 Å) and 4 Ag (2 at 3.05 and 2 at 3.06 Å)", "Ag2": "5 Te at 2.93 to 3.20 Å and 3 Ag (1 at 2.95, 1 at 2.98 and 1 at 3.05 Å)", "Ag3": "4 Te (1 at 2.84, 2 at 2.90 and 1 at 3.09 Å) and 3 Ag (1 at 2.95, 1 at 3.00 and 1 at 3.06 Å) [AgTe₄, all to one side, with angles of 79 to 159°]", "Te1": "5 Ag at 2.84 to 3.20 Å and 1 Te at 2.88 Å", "Te2": "6 Ag at 2.78 to 3.09 Å"}, "lowest_mixture_of_other_formulas": [{"formula": "Ag2Te", "space_group": "P2_1/c", "share_of_atoms": 0.833, "formation_energy_eV_per_atom": -0.103, "structure_is_from": "our own calculations"}, {"formula": "Te", "share_of_atoms": 0.167}], "energy_above_that_mixture_meV_per_atom": 104, "lower_form_from_a_second_start": {"space_group": "P-1", "cell": {"a": 4.762, "b": 7.371, "c": 7.1, "alpha": 79.44, "beta": 79.87, "gamma": 84.29}, "sites": [["Ag", "1a", 0, 0, 0], ["Ag", "2i", 0.2228, 0.5848, 0.0518], ["Ag", "2i", 0.4739, 0.3345, 0.3858], ["Te", "2i", -0.0174, 0.8566, 0.6595], ["Te", "2i", 0.3381, 0.2981, 0.7985]]}}, "notes_on_the_results": {"notes": ["Through their 4 Te, Ag1 and Ag3 each share edges with 4 Ag, and corners with 10 Ag (Ag–Te–Ag 58 to 162°). Through its 5 Te, Ag2 shares edges with 6 Ag, and corners with 11 Ag (Ag–Te–Ag 58 to 162°).", "Started from a learned potential's guess instead, DFT relaxes the crystal into another form, with space group P-1 and 26.73 Å³ per atom, which is 74 meV per atom lower, and which the energy above the hull doesn't count.", "Neighbours in that form: Ag1 has 4 Te (2 at 2.83 and 2 at 2.86 Å) and 2 Ag at 3.12 Å. Ag2 has 5 Te (3 at 2.78 to 2.97 and 2 at 3.42 to 3.64 Å) and 5 Ag at 2.83 to 3.16 Å. Ag3 has 4 Te at 2.80 to 2.94 Å and 3 Ag (1 at 3.07, 1 at 3.16 and 1 at 3.22 Å) [AgTe₄, with angles of 96 to 131°]. Te1 has 1 Te at 2.79 Å and 5 Ag (3 at 2.80 to 2.83 and 2 at 3.42 to 3.64 Å). Te2 has 6 Ag at 2.78 to 2.97 Å.", "The other values and the later notes are of the crystal, and not of that form.", "Another structure of this formula, one from Alexandria in space group I4/m, lies 28 meV per atom below the crystal. That structure has a formation energy of −0.009 eV per atom and 24.6 Å³ per atom, and is listed with 9 atoms in its primitive cell. On its own mesh of k-points, that structure's gap is zero in r²SCAN.", "No lower state came from starting with parallel spins."]}, "run_times": {"relaxation_and_ground_state": ["The learned potential PET-MAD, first guess at the structure, which DFT may not use (9 atoms): 13 s on 4 vCPUs (AMD EPYC).", "r²SCAN single point, 3 runs (9 atoms): from 16 s (48 k-points, spin-polarised) to 23 s (144 k-points, light settings) on 4 vCPUs (Intel Xeon), summing to 56 s.", "r²SCAN single point, 7 runs (9 atoms): from 8 s (144 k-points, spin-polarised, light settings) to 27 s (432 k-points) on 16 vCPUs, summing to 1.9 min.", "r²SCAN relaxation, 3 runs (9 atoms): from 12 s (75 k-points, 4 steps) to 36 s (180 k-points, 8 steps) on 16 vCPUs (Intel Xeon), summing to 77 s.", "r²SCAN single point with band energies (9 atoms, 245 k-points, bands at 583 k-points): 38 s on 16 vCPUs (Intel Xeon).", "r²SCAN single point with density of states (9 atoms, 100 k-points, 800-point k-mesh for the density of states): 17 s on 16 vCPUs (Intel Xeon).", "r²SCAN+SOC single point with density of states (9 atoms, 100 k-points, 800-point k-mesh for the density of states): 1.9 min on 16 vCPUs (Intel Xeon).", "Together these used 1.7 vCPU-hours."]}}